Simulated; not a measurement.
{"formula": "Cs2TeS2", "space_group": "Cmc2_1", "property": "relaxed structure and formation energy", "method": {"name": "r²SCAN+rVV10", "program": "dft"}, "notes": ["A learned potential took the relaxation's first steps, and DFT finished it. No distortion of lower symmetry was looked for, except any that an order of spins or orbitals brings, so the crystal may be unstable against one.", "The values with spin–orbit coupling rest on a further run, with no atom moved. All the others leave it out.", "The hull is built from a list of measured and predicted phases of these elements, in the same method. Most of those were relaxed by a learned potential and then loosely by DFT, which in a few left the potential's cell as it was.", "A label such as Cs1 counts that element's sites, in the structure's order.", "The formation energy is relative to bcc Cs, trigonal Te and orthorhombic S₈.", "Our list of phases has no other structure of this formula, so none was compared.", "The gap in r²SCAN+rVV10 is typically 20 to 30% too narrow, by our tests."], "values": {"formation_energy_eV_per_atom": -1.043, "energy_above_hull_meV_per_atom": 0, "cohesive_energy_eV_per_atom": 3.09, "band_gap_eV": 1.51, "gap_is_direct": true, "least_direct_gap_eV": 1.51, "density_g_per_cm3": 4.27, "volume_Å3_per_atom": 35.56, "magnetic_order": "none", "formation_energy_with_spin_orbit_eV_per_atom": -1.041, "band_gap_with_spin_orbit_eV": 1.48, "least_direct_gap_with_spin_orbit_eV": 1.48, "dimensions_of_bonding": 3, "is_polar": true, "nearest_neighbours_Å": {"Te–S": 2.42, "Cs–S": 3.5}, "neighbours": {"Cs1": "6 S (2 at 3.54, 2 at 3.61 and 2 at 3.79 Å), 2 Te at 3.70 and 4.14 Å and 1 Cs at 4.05 Å [2 more Te at 4.41 Å]", "Cs2": "6 S (2 at 3.50, 2 at 3.57 and 2 at 3.71 Å) and 2 Te at 3.66 and 3.94 Å [2 more Te at 4.38 Å]", "Te": "2 S at 2.42 Å (99° apart) and 4 Cs at 3.66 to 4.14 Å", "S": "1 Te at 2.42 Å and 6 Cs at 3.50 to 3.79 Å"}, "lowest_mixture_of_other_formulas": [{"formula": "Cs2TeS3", "space_group": "P2_1/c", "share_of_atoms": 0.6, "formation_energy_eV_per_atom": -0.92, "structure_is_from": "the Materials Project"}, {"formula": "Cs2S2", "space_group": "Pbam", "share_of_atoms": 0.2, "formation_energy_eV_per_atom": -1.16, "structure_is_by_analogy": true}, {"formula": "Cs2Te2", "space_group": "Pbam", "share_of_atoms": 0.2, "formation_energy_eV_per_atom": -1.103, "structure_is_from": "the Materials Project"}], "energy_above_that_mixture_meV_per_atom": -38}, "structure": {"cell": {"a": 7.736, "b": 11.32, "c": 8.122}, "sites": [["Cs", "4a", 0, 0.0687, 0], ["Cs", "4a", 0, 0.3979, 0.196], ["Te", "4a", 0, 0.2803, 0.6526], ["S", "8b", 0.2377, 0.3344, 0.8304]], "relaxed_in": "r²SCAN+rVV10", "before_relaxation": {"source": "a calculated one, made by putting other elements into a structure from the Materials Project or the Crystallography Open Database and relaxing it with the learned potential PET-OMat", "space_group": "Cmc2_1", "cell": {"a": 8.045, "b": 11.467, "c": 8.47}, "sites": [["Cs", "4a", 0, 0.0703, 0], ["Cs", "4a", 0, 0.3951, 0.1988], ["Te", "4a", 0, 0.2828, 0.66], ["S", "8b", 0.2342, 0.3367, 0.8255]]}}, "notes_on_the_results": {"notes": ["The Cs₂S₂ in the mixture lies 13 meV per atom below a measured form, which is in space group Immm (COD 1529661).", "The relaxed crystal is itself among the listed phases, one from OQMD.", "No moments survive from a start with parallel spins.", "The band gap is direct, at the zone-boundary point k = (0, 1, 0). Here k is in the reciprocal axes of the conventional cell."], "on_the_method": {"known_error": "On compounds with a large volume per atom in our tests, it missed measured formation enthalpies by 0.06 eV per atom and volumes by 1.7% on average. Its competing phases and elements may have used any of our builds. Put on one zero, their energies agreed within 0.13 meV per atom in nine of ten, but about one magnetic run in fifty ended in another state."}}, "run_times": {"relaxation_and_ground_state": ["r²SCAN+rVV10 single point, 2 runs (10 atoms): 6 s (16 k-points) and 23 s (36 k-points, spin-polarised) on 4 vCPUs.", "r²SCAN+rVV10 relaxation, 2 runs (10 atoms): 34 s (36 k-points, 7 steps) and 35 s (128 k-points, 2 steps) on 4 vCPUs (Intel Xeon).", "r²SCAN+rVV10 single point with band energies, 3 runs (10 atoms, 36 k-points): from 7 s (bands at 17 k-points) to 31 s (bands at 52 k-points) on 4 vCPUs, summing to 52 s.", "r²SCAN+rVV10+SOC single point with band energies (10 atoms, 16 k-points, bands at 13 k-points): 33 s on 4 vCPUs (Intel Xeon Platinum 8488C).", "Together these used 12 vCPU-minutes."]}}